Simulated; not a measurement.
{"formula": "CsNaAg2I4", "space_group": "I222", "property": "orbital make-up of the electronic states", "method": {"name": "r²SCAN+rVV10, with Löwdin's projections of the states", "program": "our DFT code", "known_error": "In our tests on 61 crystals, our DFT code and VASP agreed within 0.05 eV on a centre and 1 point on a share nine times in ten, but another choice of orbitals often changes a share by 10 to 60% of itself, and typically moves a centre by 0.1 eV, or by 0.3 for an early metal's d and 0.7 for a metal's p."}, "notes": ["Our DFT code projects the states on free atoms' orbitals, made orthogonal by Löwdin's method, and our own script averages over energy, so counts and shares are approximate.", "A shell's centre is the mean energy of the middle 80% of its filled states, over all its element's atoms, and its marks are the means around their 10% and 90% points. Its count includes its share of the bonds, so a formally empty shell has one too.", "Energies are from the valence-band top, and states are counted down to −12 eV, or −17 for Cs 5p and I 5p. A shell may have gaps between its marks, so its centre is a mean and needn't be a level. Weight in a distant band can pull a mark far out, and the centre too.", "The shares of the highest filled and the lowest empty state are means over any states that are degenerate with them. Those within 0.3 eV can differ, since a flatter band nearby can outweigh that state.", "The empty d shell of Cs isn't projected on, so the other atoms' shares take in part of that weight.", "These states are calculated without spin–orbit coupling, which would split Cs 5p and I 5p.", "The remaining notes are on the crystal's structure and ground state.", "r²SCAN+rVV10 puts Cu's and Ag's filled d levels too high, so such a compound's gap is typically 1 to 2 eV too narrow, and can close."], "caution": "Some of these results are doubtful; see the notes after them.", "values": {"filled_shells": {"Cs 5p": {"electrons_per_atom": 6.0, "centre_eV": -7.64, "lower_mark_eV": -7.7, "upper_mark_eV": -7.6}, "Ag 4d": {"electrons_per_atom": 9.9, "centre_eV": -3.15, "lower_mark_eV": -4.0, "upper_mark_eV": -1.7}, "I 5p": {"electrons_per_atom": 5.6, "centre_eV": -1.76, "lower_mark_eV": -3.6, "upper_mark_eV": -0.9}}, "shares_within_0.3_eV_of_the_valence_band_top_percent": {"I 5p": 60, "Ag 4d": 29, "the rest": 11}, "shares_within_0.3_eV_of_the_conduction_band_bottom_percent": {"I 5p": 29, "Ag 4d": 6, "the rest": 65}, "shares_of_the_highest_filled_state_percent": {"I 5p": 60, "Ag 4d": 30, "the rest": 10}, "shares_of_the_lowest_empty_state_percent": {"I 5p": 26, "Ag 4d": 7, "the rest": 67}}, "structure": {"cell": {"a": 7.938, "b": 8.772, "c": 9.18}, "sites": [["Cs", "2a", 0, 0, 0], ["Na", "2c", 0, 0, 0.5], ["Ag", "4j", 0, 0.5, 0.1582], ["I", "8k", 0.2407, 0.1919, 0.3175]], "relaxed_in": "r²SCAN+rVV10", "starting_structure": "a calculated one from the Alexandria database"}, "ground_state": {"method": "r²SCAN+rVV10", "program": "our DFT code", "energy_above_hull_meV_per_atom": 68, "magnetic_order": "none"}, "notes_on_the_results": {"notes": ["The highest energy at which Cs 5p holds most of the states is −7.54 eV, and the next band begins 3.10 eV above that.", "The rest of the states lies in shells that aren't named, such as most elements' outer s, or in no orbital, as between the atoms. At the conduction-band bottom it is so large that the named shells are a poor description. Most metals' empty p shells aren't projected on, so their neighbours' counts and shares take in part of that weight."]}, "run_times": {"this_property": ["Our DFT code, r²SCAN+rVV10 single point with density of states (8 atoms, 5×5×5 k-mesh, 10×10×10 k-mesh for the density of states): 52 s on 16 vCPUs (Intel Xeon)."]}}